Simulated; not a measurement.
{"formula": "C13H14BrCuN3O6", "space_group": "P-1", "property": "electric field gradients and quadrupole couplings", "method": {"name": "r²SCAN+rVV10", "program": "dft", "known_error": "In our tests on 74 crystals, none a known magnet or with a U, 83 quadrupole couplings lay typically 10% from the measured ones, but small ones can be far off, and in four salts with nearly degenerate d orbitals Fe's Mössbauer splittings were mostly 1.6 to 3 times too large."}, "notes": ["The gradients are for atoms at rest. Vzz is the tensor's principal value of largest size. A coupling is the size of eQVzz/h, for the isotope's tabulated quadrupole moment Q (Stone, IAEA, INDC(NDS)-0833, 2021). A site's number counts its element's sites in the structure's order.", "The gradients are those of the magnetic state, whose order, uneven filling of the orbitals or slight distortion can give a site a gradient or an asymmetry that the structure's symmetry forbids. Where it makes a site's atoms differ, the largest is given. An NQR line leaves out the hyperfine field of that order, which would split it.", "Our tests had no ²H, and no ¹⁴N in a molecule. Where water or a CH₃, NH₃ or NH₄ group turns, a measured coupling is an average, and can be far smaller.", "The remaining notes are on the crystal's structure and ground state.", "Without a U, the gap in r²SCAN+rVV10 of a compound with moments on an open d shell can be several times too narrow.", "r²SCAN+rVV10 can choose the wrong magnetic order, or give one to a crystal that really has none."], "caution": "Some of these results are doubtful; see the notes after them.", "values": {"sites": {"N1": {"Vzz_1e21_V_per_m2": -0.31, "asymmetry": 0.89, "isotope": "14N", "quadrupole_coupling_size_MHz": 0.152, "highest_NQR_line_MHz": 0.147}, "N2": {"Vzz_1e21_V_per_m2": -5.44, "asymmetry": 0.02, "isotope": "14N", "quadrupole_coupling_size_MHz": 2.69, "highest_NQR_line_MHz": 2.03}, "N3": {"Vzz_1e21_V_per_m2": -4.07, "asymmetry": 0.69, "isotope": "14N", "quadrupole_coupling_size_MHz": 2.01, "highest_NQR_line_MHz": 1.86}, "H1": {"Vzz_1e21_V_per_m2": 2.66, "asymmetry": 0.07, "isotope": "2H", "quadrupole_coupling_size_MHz": 0.184, "highest_NQR_line_MHz": 0.141}, "H2": {"Vzz_1e21_V_per_m2": 2.92, "asymmetry": 0.05, "isotope": "2H", "quadrupole_coupling_size_MHz": 0.201, "highest_NQR_line_MHz": 0.153}, "H3": {"Vzz_1e21_V_per_m2": 2.76, "asymmetry": 0.07, "isotope": "2H", "quadrupole_coupling_size_MHz": 0.191, "highest_NQR_line_MHz": 0.146}, "H4": {"Vzz_1e21_V_per_m2": 2.84, "asymmetry": 0.03, "isotope": "2H", "quadrupole_coupling_size_MHz": 0.196, "highest_NQR_line_MHz": 0.149}, "H5": {"Vzz_1e21_V_per_m2": 2.53, "asymmetry": 0.06, "isotope": "2H", "quadrupole_coupling_size_MHz": 0.175, "highest_NQR_line_MHz": 0.134}, "H6": {"Vzz_1e21_V_per_m2": 2.51, "asymmetry": 0.08, "isotope": "2H", "quadrupole_coupling_size_MHz": 0.174, "highest_NQR_line_MHz": 0.134}, "H7": {"Vzz_1e21_V_per_m2": 2.79, "asymmetry": 0.07, "isotope": "2H", "quadrupole_coupling_size_MHz": 0.193, "highest_NQR_line_MHz": 0.148}, "H8": {"Vzz_1e21_V_per_m2": 3.36, "asymmetry": 0.13, "isotope": "2H", "quadrupole_coupling_size_MHz": 0.232, "highest_NQR_line_MHz": 0.182}, "H9": {"Vzz_1e21_V_per_m2": 2.85, "asymmetry": 0.08, "isotope": "2H", "quadrupole_coupling_size_MHz": 0.197, "highest_NQR_line_MHz": 0.151}, "H10": {"Vzz_1e21_V_per_m2": 2.84, "asymmetry": 0.11, "isotope": "2H", "quadrupole_coupling_size_MHz": 0.196, "highest_NQR_line_MHz": 0.153}, "H11": {"Vzz_1e21_V_per_m2": 3.59, "asymmetry": 0.1, "isotope": "2H", "quadrupole_coupling_size_MHz": 0.248, "highest_NQR_line_MHz": 0.193}, "H12": {"Vzz_1e21_V_per_m2": 2.88, "asymmetry": 0.05, "isotope": "2H", "quadrupole_coupling_size_MHz": 0.199, "highest_NQR_line_MHz": 0.152}, "H13": {"Vzz_1e21_V_per_m2": 2.85, "asymmetry": 0.08, "isotope": "2H", "quadrupole_coupling_size_MHz": 0.197, "highest_NQR_line_MHz": 0.152}, "H14": {"Vzz_1e21_V_per_m2": 2.48, "asymmetry": 0.13, "isotope": "2H", "quadrupole_coupling_size_MHz": 0.172, "highest_NQR_line_MHz": 0.134}, "Cu": {"Vzz_1e21_V_per_m2": -4.9, "asymmetry": 0.22, "Vzz_axis": "at 89° to its shortest bond (to O)", "isotope": "63Cu", "quadrupole_coupling_size_MHz": 26.0, "highest_NQR_line_MHz": 13.1}, "C1": {"Vzz_1e21_V_per_m2": 2.87, "asymmetry": 0.23}, "C2": {"Vzz_1e21_V_per_m2": 4.0, "asymmetry": 0.02}, "C3": {"Vzz_1e21_V_per_m2": 2.9, "asymmetry": 0.04}, "C4": {"Vzz_1e21_V_per_m2": 2.81, "asymmetry": 0.89}, "C5": {"Vzz_1e21_V_per_m2": 2.77, "asymmetry": 0.35}, "C6": {"Vzz_1e21_V_per_m2": 2.97, "asymmetry": 0.99}, "C7": {"Vzz_1e21_V_per_m2": 3.99, "asymmetry": 0.35}, "C8": {"Vzz_1e21_V_per_m2": 1.23, "asymmetry": 0.51}, "C9": {"Vzz_1e21_V_per_m2": 2.7, "asymmetry": 0.12}, "C10": {"Vzz_1e21_V_per_m2": -2.99, "asymmetry": 0.78}, "C11": {"Vzz_1e21_V_per_m2": 3.03, "asymmetry": 0.24}, "C12": {"Vzz_1e21_V_per_m2": 3.12, "asymmetry": 0.89}, "C13": {"Vzz_1e21_V_per_m2": 2.18, "asymmetry": 0.21}, "O1": {"Vzz_1e21_V_per_m2": 21.5, "asymmetry": 0.82, "isotope": "17O", "quadrupole_coupling_size_MHz": 13.3, "highest_NQR_line_MHz": 3.62}, "O2": {"Vzz_1e21_V_per_m2": 21.2, "asymmetry": 0.84, "isotope": "17O", "quadrupole_coupling_size_MHz": 13.1, "highest_NQR_line_MHz": 3.56}, "O3": {"Vzz_1e21_V_per_m2": 21.8, "asymmetry": 0.7, "isotope": "17O", "quadrupole_coupling_size_MHz": 13.5, "highest_NQR_line_MHz": 3.75}, "O4": {"Vzz_1e21_V_per_m2": -12.8, "asymmetry": 0.83, "isotope": "17O", "quadrupole_coupling_size_MHz": 7.91, "highest_NQR_line_MHz": 2.15}, "O5": {"Vzz_1e21_V_per_m2": -10.6, "asymmetry": 0.69, "isotope": "17O", "quadrupole_coupling_size_MHz": 6.56, "highest_NQR_line_MHz": 1.83}, "O6": {"Vzz_1e21_V_per_m2": 12.3, "asymmetry": 0.44, "isotope": "17O", "quadrupole_coupling_size_MHz": 7.6, "highest_NQR_line_MHz": 2.2}, "Br": {"Vzz_1e21_V_per_m2": 74.4, "asymmetry": 0.1, "isotope": "79Br", "quadrupole_coupling_size_MHz": 555, "highest_NQR_line_MHz": 278}}}, "structure": {"cell": {"a": 7.538, "b": 8.911, "c": 11.851, "alpha": 107.26, "beta": 103.65, "gamma": 91.65}, "sites": [["N", "2i", 0.0283, 0.3647, 0.3119], ["N", "2i", 0.1757, 0.9289, 0.2455], ["N", "2i", 0.2194, 0.9465, 0.4726], ["H", "2i", -0.0088, 0.7722, 0.4071], ["H", "2i", 0.0532, 0.8354, 0.9404], ["H", "2i", 0.0849, 0.4134, 0.8256], ["H", "2i", 0.1134, 0.3939, 0.0377], ["H", "2i", 0.2022, 0.6995, 0.3968], ["H", "2i", 0.1982, 0.8711, 0.6166], ["H", "2i", 0.2376, 0.0412, 0.1283], ["H", "2i", 0.2327, 0.5536, 0.5838], ["H", "2i", 0.3083, -0.001, 0.8197], ["H", "2i", 0.3139, 0.2781, 0.2874], ["H", "2i", 0.3757, 0.4473, 0.54], ["H", "2i", 0.3721, 0.5493, 0.0425], ["H", "2i", 0.4089, 0.5408, 0.2529], ["H", "2i", 0.4872, 0.6937, 0.623], ["Cu", "2i", 0.3016, 0.092, 0.4], ["C", "2i", 0.0174, 0.315, 0.8411], ["C", "2i", 0.0322, 0.3038, 0.9571], ["C", "2i", 0.06, 0.8247, 0.0297], ["C", "2i", 0.09, 0.8035, 0.259], ["C", "2i", 0.1212, 0.7975, 0.3869], ["C", "2i", 0.1621, 0.9392, 0.1333], ["C", "2i", 0.2508, 0.9658, 0.5882], ["C", "2i", 0.3494, 0.102, 0.6835], ["C", "2i", 0.3701, 0.1003, 0.8046], ["C", "2i", 0.4278, 0.2347, 0.661], ["C", "2i", 0.4511, 0.6457, 0.1194], ["C", "2i", 0.4684, 0.2245, 0.901], ["C", "2i", 0.4722, 0.6405, 0.2367], ["O", "2i", 0.0364, 0.2594, 0.3628], ["O", "2i", 0.0889, 0.5398, 0.6776], ["O", "2i", 0.1383, 0.3743, 0.2482], ["O", "2i", 0.3305, 0.5494, 0.5412], ["O", "2i", 0.4152, 0.2206, 0.3194], ["O", "2i", 0.4138, 0.2466, 0.5522], ["Br", "2i", 0.4971, 0.2236, 0.0644]], "relaxed_in": "r²SCAN+rVV10", "starting_structure": "a measured one from the Crystallography Open Database"}, "ground_state": {"method": "r²SCAN+rVV10", "program": "dft", "energy_above_hull_meV_per_atom": 336, "magnetic_order": "ferromagnetic", "kind_of_order_is_decided_in_this_method": false}, "notes_on_the_results": {"notes": ["By Löwdin's projections, Cu's d orbitals hold 9.31 electrons, and dxy + dx²−y² − (dxz + dyz)/2 − dz² is −0.54, with z along the axis of Vzz. These counts move charge from anions to cations, so they compare only between sites with like neighbours, and to about 0.03 electron. A positive imbalance makes Vzz more positive, but uneven p orbitals, which aren't counted, often outweigh it.", "Where the asymmetry is near 1, Vzz's sign and axis say little.", "The remaining notes are on the crystal's structure and ground state.", "Its volume ends 7% smaller than in the measured structure from which it began. The calculation leaves out thermal and zero-point expansion.", "The magnetic order is undecided, since the lowest states are too close to rank with confidence."]}, "run_times": {"this_property": ["r²SCAN+rVV10 single point with electric field gradients (76 atoms, 60 k-points, spin-polarised): 60 s on 16 vCPUs (AMD EPYC).", "r²SCAN+rVV10 single point (76 atoms, 60 k-points, spin-polarised): 2.3 min on 16 vCPUs (AMD EPYC).", "Together these used 53 vCPU-minutes."]}}